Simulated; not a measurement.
{"formula": "NaHg2IO6", "space_group": "R-3", "property": "Bader charges", "method": {"name": "r²SCAN, with Bader's analysis of the density", "program": "our DFT code", "known_error": "In our tests on over 100 crystals, our DFT code's and VASP's mean charges of an element differed by 0.01 e in the median, and by about 0.3 e at most, in perchlorates, where our DFT code's match a calculation with all the electrons."}, "notes": ["A Bader charge is not an oxidation state: in a salt it's usually smaller, and in an alloy it also counts how the atoms share the space.", "Our own script averages the atoms' charges, and gives any maximum of the density on a bond between two like atoms of a non-metal or metalloid to those atoms.", "The values leave out spin–orbit coupling."], "values": {"mean_charges_e": {"Na": 0.89, "Hg": 1.13, "I": 3.6, "O": -1.12}, "mean_basin_volumes_Å3": {"Na": 7.6, "Hg": 18.7, "I": 8.4, "O": 12.9}}, "structure": {"cell": {"a": 5.659, "c": 14.117}, "sites": [["Na", "3a", 0, 0, 0], ["Hg", "6c", 0, 0, 0.2504], ["I", "3b", 0, 0, 0.5], ["O", "18f", 0.033, 0.2871, 0.5778]], "relaxed_in": "r²SCAN", "starting_structure": "a calculated one from the Alexandria database"}, "ground_state": {"method": "r²SCAN", "program": "our DFT code", "energy_above_hull_meV_per_atom": 0, "magnetic_order": "none"}, "notes_on_the_results": {"notes": ["The remaining notes are on the crystal's structure and ground state.", "At its size, the gap in r²SCAN is typically 20 to 40% too narrow, by our tests, and can be under half the real one."]}, "run_times": {"this_property": ["Our DFT code, r²SCAN single point with Bader charges (10 atoms, 7×7×7 k-mesh): 22 s on 4 vCPUs (Intel Xeon)."]}}